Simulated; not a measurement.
{"formula": "K2SrTa2O7", "space_group": "I4/mmm", "property": "lattice thermal conductivity", "of": {"temperature_K": 300}, "method": {"name": "harmonic phonons by finite displacements in r²SCAN", "program": "Our DFT code for the forces and phonopy 4.13 for the interpolation, with our own scripts for the force constants and sums", "known_error": "In our tests of r²SCAN, 11 of 136 crystals with a measured structure had an imaginary mode, and in 7 crystals whose lowest mode was at 20i to 73i cm⁻¹, VASP's lay within 9 cm⁻¹ of it."}, "notes": ["Wavevectors q are in the reciprocal axes of the conventional cell.", "The values leave out spin–orbit coupling.", "The remaining notes are on the crystal's structure and ground state.", "The gap in r²SCAN is typically 20 to 30% too narrow, by our tests."], "structure": {"cell": {"a": 3.979, "c": 21.774}, "sites": [["K", "4e", 0, 0, 0.1932], ["Sr", "2a", 0, 0, 0], ["Ta", "4e", 0, 0, 0.4033], ["O", "2b", 0, 0, 0.5], ["O", "4e", 0, 0, 0.3183], ["O", "8g", 0, 0.5, 0.0877]], "relaxed_in": "r²SCAN", "starting_structure": "a measured one from the Crystallography Open Database"}, "values": {"conductivity_W_per_m_K": null}, "ground_state": {"method": "r²SCAN", "program": "our DFT code", "energy_above_hull_meV_per_atom": 0, "magnetic_order": "none"}, "notes_on_the_results": {"notes": ["No conductivity was calculated, since the Boltzmann equation needs every phonon to be real.", "There are imaginary modes at 1 of the 4 wavevectors that were calculated. The lowest calculated mode is 24i cm⁻¹ at q = (1/2, 1/2, 0). It has 100% of its kinetic energy on O, and moves the atoms mostly perpendicular to c. O moves furthest. So the crystal would probably distort at 0 K, unless zero-point motion prevents it. Heat can make such a structure stable, which harmonic phonons can't show."]}, "run_times": {"this_property": ["Our DFT code, r²SCAN single point (12 atoms, 200 k-points): 15 s on 4 vCPUs (AMD EPYC).", "Our DFT code, r²SCAN single point, 38 runs: from 10 s (12 atoms, 200 k-points) to 33 s (24 atoms, 100 k-points) on 16 vCPUs, summing to 12 min.", "Our DFT code, r²SCAN DFPT permittivity and Born charges with their ground state (12 atoms, 64 k-points, further k-points of its own for the field's response): 10 s on 16 vCPUs (AMD EPYC).", "phonopy, phonon spectrum and thermal properties from given force constants (12 atoms): 10 s on 4 vCPUs (Intel Xeon).", "phonopy, phonon density of states from given force constants (12 atoms): 4 s on 4 vCPUs (Intel Xeon).", "Together these used 3.3 vCPU-hours."]}}